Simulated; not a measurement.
{"formula": "V3Ga", "space_group": "Pm-3n", "property": "the elastic constants, and the bulk, shear and Young's moduli, in HSE06", "method": {"name": "small strains in HSE06, starting from the crystal as relaxed in HSE06", "program": "dft", "run_in": "HSE06", "in_general": "The crystal is relaxed in HSE06, with D3 dispersion if its ground state is in HSE06+D3 or has layers, chains or molecules, and strained slightly along each independent direction, in its magnetic order. Each cell's atoms are relaxed on a coarse k-mesh, and r²SCAN's change of stress on a fine one corrects for that, except in magnetic, correlated or nearly gapless insulators. The moduli are Hill's means at 0 K. The DFT code relaxes the crystal and each strained cell's atoms, and gives the stresses. Our own scripts combine them and fit the constants.", "caveats": ["Those differ slightly, which adds to the error of any difference between the runs, and can by itself fail a check."]}, "caution": "Some of these results are doubtful; see the notes after them.", "values": {"bulk_modulus_in_HSE06_in_GPa": 119, "shear_modulus_in_HSE06_in_GPa": 78, "Young's_modulus_in_HSE06_in_GPa": 193}, "structure": {"cell": {"a": 4.895}, "sites": [["V", "6c", 0.25, 0, 0.5], ["Ga", "2a", 0, 0, 0]], "relaxed_in": "HSE06", "starting_structure": "a calculated one from the Materials Project"}, "notes_on_the_results": {"notes": ["The DFT code strained the relaxed crystal in HSE06. Its largest moment is 1.79 μB. Its stresses are corrected for a coarse k-mesh by runs of r²SCAN. r²SCAN has next to no gap there, so a second coarse mesh checks that correction. HSE06 is poor for d metals. In a magnetic alloy or element, HSE06 has several states of the d orbitals, and one of lower symmetry may lie below this one. In our tests in HSE06 one did in four of eight such metals, by 0.04 to 0.21 eV per atom.", "Elastic constants in GPa (atoms relaxed under strains of about 2%, averaged over magnetic domains): C₁₁ = 231, C₁₂ = 63.8, C₄₄ = 75.3.", "A polycrystal, by Hill's mean: bulk modulus 119 GPa, shear modulus 78.5 GPa, Young's modulus 193 GPa, Poisson's ratio 0.23.", "The constants are rough, as the moments change abruptly under strain.", "A strain moves atoms by up to 0.06 Å, so a constant may depend on the strain's size.", "With 175 k-points on the coarse mesh in place of 108, the bulk and shear moduli are 119 and 78.0 GPa, and single strains' stiffnesses move by up to 1%.", "Held at HSE06's lattice and not its own, and with its atoms relaxed, r²SCAN gives a bulk modulus of 107 GPa and a shear modulus of 64.9 GPa."], "on_the_method": {"caveats": ["The DFT code strained the relaxed crystal in HSE06. Its largest moment is 1.79 μB. Its stresses are corrected for a coarse k-mesh by runs of r²SCAN.", "The constants are rough, as the moments change abruptly under strain.", "With 175 k-points on the coarse mesh in place of 108, the bulk and shear moduli are 119 and 78.0 GPa, and single strains' stiffnesses move by up to 1%.", "r²SCAN has next to no gap there, so a second coarse mesh checks that correction. HSE06 is poor for d metals. In a magnetic alloy or element, HSE06 has several states of the d orbitals, and one of lower symmetry may lie below this one. In our tests in HSE06 one did in four of eight such metals, by 0.04 to 0.21 eV per atom."]}}, "run_times": {"this_calculation": ["r²SCAN relaxation in a fixed cell for the elastic constants, 5 runs (8 atoms, 14×14×14 k-mesh, spin-polarised): from 2.9 min (3 steps) to 25 min (7 steps) on 16 vCPUs, summing to 68 min.", "HSE06 relaxation in a fixed cell for the elastic constants, 5 runs (8 atoms, 108 k-points, spin-polarised): from 3.8 min (3 steps) to 13 min (6 steps) on 16 vCPUs (AMD EPYC), summing to 47 min.", "r²SCAN single point for the elastic constants, 9 runs (8 atoms, spin-polarised): from 8 s (108 k-points) to 18 s (175 k-points) on 4 vCPUs (AMD EPYC), summing to 2.1 min.", "r²SCAN single point for the elastic constants, 5 runs (8 atoms, 14×14×14 k-mesh, spin-polarised): 64 s to 3.3 min each on 16 vCPUs (AMD EPYC), summing to 12 min.", "HSE06 single point for the elastic constants, 4 runs (8 atoms, 175 k-points, spin-polarised): 9.0 to 19 min each on 16 vCPUs, summing to 64 min.", "Together these used 51 vCPU-hours."]}}